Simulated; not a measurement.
{"formula": "AgIn2AsS2", "space_group": "I-4m2", "property": "point defect", "of": {"defect": "As vacancy"}, "method": {"name": "HSE06 supercell at one k-point, with the atoms held where r²SCAN+rVV10 left them after a search in PBEsol, and corrected for its size", "program": "VASP 6.6.1, with our DFT code for the band gap and the permittivities, and pydefect 0.10.1 for the correction", "known_error": "Seven anion vacancies' levels were 0.5 eV from measured ones on average."}, "notes": ["The remaining notes are on the crystal's structure and ground state.", "r²SCAN+rVV10 puts Cu's and Ag's filled d levels too high, so such a compound's gap is typically 0.6 to 1.1 eV too narrow, and can close."], "caution": "Some of these results are doubtful; see the notes after them.", "structure": {"cell": {"a": 4.153, "c": 17.762}, "sites": [["Ag", "2a", 0, 0, 0], ["In", "4e", 0, 0, 0.3378], ["As", "2c", 0, 0.5, 0.25], ["S", "4f", 0, 0.5, 0.5826]], "relaxed_in": "r²SCAN+rVV10", "starting_structure": "a calculated one, made by putting other elements into a structure from the Materials Project or the Crystallography Open Database and relaxing it with the learned potential PET-OMat"}, "values": {"host_band_gap_eV": 0.8, "further_charges_may_be_stable": true}, "ground_state": {"method": "r²SCAN+rVV10", "program": "our DFT code", "energy_above_hull_meV_per_atom": 54, "magnetic_order": "none"}, "notes_on_the_results": {"notes": ["Charges from +3 to −3 were calculated, in a supercell of 54 atoms whose images lie 12.5 Å apart. There, at one mean-value k-point, away from Γ, VASP relaxed 18 defect structures with PBEsol, and then, with r²SCAN+rVV10, the best at each charge that the defect held. A relaxation stops, often at its first step in the second functional, once it is predicted to gain under 4 meV more in the first or 8 meV in the second, and that gain is counted. One that runs out of steps may have up to 50 meV left. The size correction (after Kumagai and Oba) uses a static permittivity of 9.9 to 12.2 by axis, from our DFT code's perturbation theory with r²SCAN. That functional gives this crystal a direct gap of only 0.28 eV, so the permittivity is a rough one, from a coarse k-mesh that avoids the points of high symmetry.", "VASP then ran HSE06 on two of the defect's structures and on the perfect cell, with the atoms held. Those are the states that were stable in r²SCAN or might become so, and the hybrid hasn't tested any other charge. The valence-band top is the perfect cell's highest level, moved by r²SCAN's step from its k-point to the true top, and the gap of 0.8 eV is HSE06's by our DFT code.", "As the Fermi level rises through the gap, the defect's charge goes from +1 to −1. (+1/−1) lies 0.55 eV above the valence-band top and 0.25 eV below the conduction-band bottom. It takes more than one electron at once (negative U), and there the charge 0 lies 0.24 eV higher by a hydrogen-like estimate.", "Counting from the valence-band top, the study from r²SCAN+rVV10's energies, in the same gap, has (+1/−1) at 0.41 eV.", "At a charge of +1, its 4 nearest In (at first 2.60 Å away) move by up to 0.6 Å outwards and 0.4 Å inwards. At a charge of −1, its 4 nearest In (at first 2.60 Å away) move about 0.35 Å inwards.", "The study in r²SCAN has these doubts, which the hybrid hasn't tested. With the Fermi level at the valence-band top, S on As's site and a distant vacancy of S together cost 0.9 eV less, so there this vacancy may turn into such a pair."]}, "run_times": {"this_property": ["Our DFT code, r²SCAN single point, 2 runs (6 atoms): 6 s (64 k-points) and 10 s (243 k-points) on 4 vCPUs (Intel Xeon).", "Our DFT code, r²SCAN single point with band energies, 3 runs (6 atoms, 144 k-points): from 9 s (bands at 3 k-points) to 32 s (bands at 87 k-points) on 4 vCPUs, summing to 57 s.", "Our DFT code, HSE06 single point, 2 runs (6 atoms, 147 k-points): 35 to 60 s each on 16 vCPUs (AMD EPYC).", "Our DFT code, HSE06 single point with band energies (6 atoms, 147 k-points, bands at 3 k-points): 84 s on 16 vCPUs (AMD EPYC).", "Our DFT code, r²SCAN single point with band energies (6 atoms, 147 k-points, bands at 4 k-points): 7 s on 4 vCPUs (AMD EPYC).", "Our DFT code, r²SCAN DFPT permittivity and Born charges with their ground state (6 atoms, 64 k-points): 3.4 min on 4 vCPUs (AMD EPYC).", "Our DFT code, r²SCAN DFPT Γ-point phonons with their ground state (6 atoms, 64 k-points): 12 min on 4 vCPUs (AMD EPYC).", "pydefect, finite-size charge corrections, 21 runs: 2 to 3 s each on 4 vCPUs, summing to 44 s.", "Its runs, timed or not, include those on the perfect crystal, and the semilocal search for the defect's structures."]}}